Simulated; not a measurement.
{"formula": "MoSe2", "space_group": "P6_3/mmc", "property": "relaxed structure and ground state", "method": {"name": "PBE", "program": "VASP 6.6.1", "in_general": "The crystal is relaxed with density functional theory in VASP, a plane-wave PAW code, using PBE, a GGA functional, with spin. DFT starts from a learned potential's guess (PET-MAD or PET-OMat) where that lies near the starting structure, and from the starting structure too where the guess goes far. A few collinear magnetic orders are tried wherever a moment survives, and the relaxation keeps the starting symmetry unless such an order lowers it. All this is at 0 K, for perfectly ordered crystals, without zero-point energy, spin–orbit coupling, a Hubbard U or long-range dispersion forces. VASP gives the energies, forces and stresses, and our own optimiser moves the atoms and the cell, with the stress corrected for the finite cutoff."}, "structure": {"cell": {"a": 3.321, "c": 15.143}, "sites": [["Mo", "2c", "1/3", "2/3", 0.25], ["Se", "4f", "1/3", "2/3", 0.6397]], "relaxed_in": "PBE", "starting_structure": "a calculated one from the Materials Project", "before_relaxation": {"space_group": "P6_3/mmc", "cell": {"a": 3.322, "c": 13.543}, "sites": [["Mo", "2c", "1/3", "2/3", 0.25], ["Se", "4f", "1/3", "2/3", 0.6278]]}}, "values": {"volume_Å3_per_atom": 24.11, "density_g_per_cm3": 5.83, "formation_energy_eV_per_atom": -0.682, "band_gap_eV": 1.41, "least_direct_gap_eV": 1.43, "magnetic_order": "none"}, "measured": ["Measured at an unlisted temperature: a = 3.288 Å and c = 12.900 Å (James and Lavik, Acta Crystallographica 16, 1183, 1963; COD 2310945). The relaxed volume is 19.8% larger. Only the cell is compared, since that entry's coordinates are uncertain."], "notes_on_the_results": {"notes": ["Relaxed MoSe₂: space group P6_3/mmc, 6 atoms in the primitive cell, 24.11 Å³ per atom, 5.83 g/cm³", "Neighbours: Mo has 6 Se at 2.54 Å and 6 Mo at 3.32 Å [MoSe₆ trigonal prism]. Se has 3 Mo at 2.54 Å.", "The strongest bonds, judged by their lengths, form layers, and the shortest contact between those is Se–Se at 4.65 Å.", "Formation energy: −0.682 eV per atom, from bcc Mo (space group Im-3m) and trigonal Se (space group P3_121).", "Magnetism: no moments survive from a start with parallel spins.", "Band gap (PBE): 1.41 eV, indirect, from K to a point near k = (0.18, 0.18, 0). The least direct gap is 1.43 eV, at K. Here k is in the reciprocal axes of the conventional cell."]}, "run_times": {"this_calculation": ["VASP, PBE single point (6 atoms, 72 k-points, spin-polarised, light settings): 23 s on 16 vCPUs (AMD EPYC).", "The learned potential PET-OMat, finite-difference Hessian to precondition DFT's relaxation, 3 runs (6 atoms): 8 to 9 s each on 4 vCPUs (AMD EPYC), summing to 25 s.", "VASP, PBE relaxation, 3 runs (6 atoms): from 37 s (72 k-points, 3 steps) to 1.8 min (72 k-points, 8 steps) on 16 vCPUs, summing to 3.5 min.", "VASP, PBE single point with band energies (6 atoms, 98 k-points, bands at 78 k-points): 35 s on 16 vCPUs (AMD EPYC).", "Together these used 73 vCPU-minutes."]}}